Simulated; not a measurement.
{"formula": "GeO2", "space_group": "P4_2/mnm", "property": "dielectric response", "method": {"name": "r²SCAN perturbation theory, at 0 K", "program": "dft", "known_error": "In our tests against measurements, in r²SCAN, electronic permittivities of main-group and closed-shell compounds were typically 4% too high (65 crystals), and static ones under 20 were 4% off (85, mostly measured at room temperature)."}, "notes": ["The indices and the reflectance, at normal incidence, hold well below the gap and above the vibrations, and the polarisability is by Clausius and Mossotti's relation. A single permittivity is a mean over directions, and the single index and the reflectance follow from the mean electronic permittivity. The principal indices are listed lowest first, and the birefringence is their spread.", "Tensors have x along a and y in the plane of a and b, and a Born tensor is that of the atom at its site's listed position, with a row for each direction of the field.", "The listed frequencies are harmonic, at Γ and transverse, with each degenerate set given once. Stability away from Γ wasn't calculated.", "The remaining notes are on the crystal's structure and ground state.", "The gap in r²SCAN is typically 20 to 30% too narrow, by our tests."], "values": {"static_permittivity": 12.9, "electronic_permittivity": 4.01, "ionic_permittivity": 8.85, "refractive_index": 2.0, "principal_refractive_indices": [1.975, 1.975, 2.055], "birefringence": 0.081, "reflectance_below_the_gap": 0.111, "electronic_polarisability_Å3_per_formula_unit": 3.34, "static_permittivity_tensor": [[14.1, 0, 0], [0, 14.1, 0], [0, 0, 10.4]], "electronic_permittivity_tensor": [[3.9, 0, 0], [0, 3.9, 0], [0, 0, 4.22]], "born_charges_e": [{"site": "Ge", "mean": 4.22, "tensor": [[4.12, 0.55, 0], [0.55, 4.12, 0], [0, 0, 4.42]]}, {"site": "O", "mean": -2.11, "tensor": [[-2.06, -0.7, 0], [-0.7, -2.06, 0], [0, 0, -2.21]]}], "infrared_active_frequencies_cm-1": [311, 363, 502, 650], "permittivity_that_each_adds": [5.81, 0.01, 2.05, 0.98], "other_optical_frequencies_cm-1": [167, 213, 475, 523, 648, 691, 855], "highest_polar_longitudinal_frequency_cm-1": 822}, "measured": ["The measured highest Raman-active phonon that isn't an LO mode is 873 cm⁻¹, by Raman spectroscopy (Micoulaut et al., arXiv:cond-mat/0609730, 2006).", "The measured static permittivity is 14.5, in the basal plane (quoted by Bushick et al., arXiv:1911.09750, 2019).", "A measured frequency includes anharmonicity, which a harmonic one leaves out, and a mode that the measurement doesn't see can lie higher.", "A static permittivity can change greatly with temperature where a phonon is soft.", "Measured: electronic permittivity 4.1 (in the basal plane).", "Measured: electronic permittivity 4.4 (along c).", "Measured: highest zone-centre phonon 873 cm⁻¹ (rutile-type, 300 K, micro-Raman spectroscopy).", "Measured: highest zone-centre phonon 870 cm⁻¹ (rutile, single crystal, nonpolarized backscattering Raman).", "Measured: refractive index 2.016 (crystalline, 6-coordinated Ge, at 589 nm, mean over crystal directions if anisotropic).", "Measured: refractive index 2.05 (tetragonal, rutile).", "Measured on GeO2 (hexagonal, P3121): size of the birefringence 0.04.", "Measured: static permittivity 14.5 (single crystal, in the basal plane, infrared reflectance)."], "structure": {"cell": {"a": 4.411, "c": 2.87}, "sites": [["Ge", "2a", 0, 0, 0], ["O", "4f", 0.306, 0.306, 0]], "relaxed_in": "r²SCAN", "starting_structure": "a measured one from the Crystallography Open Database"}, "ground_state": {"method": "r²SCAN", "program": "dft", "energy_above_hull_meV_per_atom": 0, "magnetic_order": "none"}, "notes_on_the_results": {"notes": ["Of the 8.85 that the ions add to the mean permittivity, 5.81 comes from the vibration at 311 cm⁻¹ (kinetic energy 70% O and 30% Ge), 2.05 from that at 502 cm⁻¹ (69% O and 31% Ge) and 0.98 from that at 650 cm⁻¹ (88% O and 12% Ge). The polar vibrations' mean frequency, weighted by what each adds and taken over inverse squares, is 354 cm⁻¹.", "The lowest optical vibration's kinetic energy is 100% O, and the highest one's 100% O.", "The structure's symmetry forbids piezoelectricity."]}, "run_times": {"this_property": ["r²SCAN DFPT Γ-point phonons, permittivity and Born charges with their ground state (6 atoms, 250 k-points, 360-point k-mesh for the field's response in a reduced basis): 1.7 min on 4 vCPUs (AMD EPYC)."]}}